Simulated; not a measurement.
{"material": "amorphous La₂Si₂O₇", "defect": "interstitial K", "method": "These results are calculated by density functional theory, in the hybrid HSE06 unless a key names another functional. The film is modelled by 6 periodic cells, with no surface, which were chosen from 8 for a low energy, a wide gap and few dangling bonds. First the learned potential PET-MAD-S 1.6 quenched them from the melt at about 70 K/ps, with springs to keep hot anions from pairing. r²SCAN then aged each by keeping whichever of over 100 local disturbances lowered it, and r²SCAN+rVV10 relaxed it to zero stress. Plain r²SCAN then relaxed its atoms once more. Each site is a random hollow of a cell. The film only relaxes about the defect, and isn't melted or annealed with it, so an impurity that was there during growth may be bonded otherwise. The search can move the defect by a bond or more, and to another place at each charge. Our plane-wave PAW DFT code relaxed each charge at fixed volume and spin, first in r²SCAN (500 eV) from distorted starts and from the neighbouring charges' structures, and then in HSE06 (450 eV) from the best of those, at Γ. Spin–orbit coupling and zero-point motion are left out. Charged cells have Kumagai and Oba's correction, and vertical levels that of Gake et al., both in our own code, with the film's dielectric constants from perturbation theory in r²SCAN, at Γ in one to three of its cells.", "known_error": "In our tests, mostly on vacancies, H and main-group guests in oxides and nitrides, a site's thermodynamic level in HSE06 moved by 0.05 eV in VASP at the same structures (root mean square), by 0.2 in a cell four times as large, and by 0.2 with 60% more starts, which moved a mean of six sites by 0.1. Most hardly moved, and a few by 1 eV or more. Those starts moved HSE06's vertical levels by 0.4 eV, and formation energies in both HSE06 and r²SCAN by 0.2, apart from two sites in Si₃N₄. Where we compared them, HSE06's gaps of such cells lay from about 1.5 eV under measured ones (SiO₂ and AlN) to about 1 over (Nb₂O₅), so whether a level near an edge is in a real film's gap isn't settled.", "check_against_measurements": "In HSE06, eleven vertical levels in amorphous oxides were 0.9 eV from measured absorption, photoemission and detrapping energies (root mean square), which misses our bar of 0.6, though an absorption also has the attraction that these leave out. The error in a change was 1.2 eV, against 2.1 for predicting none. HSE06's thermodynamic levels in two silicate glasses failed against redox potentials in melts: under 80% of pairs were in order, and changes were worse than predicting none. A melt compensates each charge and these cells don't, and the errors follow the defect's charge, by about 1 eV for each unit.", "definitions": "A level is the Fermi level at which two relaxed charges are equal in energy, whatever barrier lies between them. A vertical level keeps the atoms of its first charge, and has no attraction between electron and hole. Each method's edges are its own highest filled and lowest empty levels of the same cell with nothing added. They can be tail states, and they and the film's own traps can lie on the miscoordinated atoms that a fast quench leaves. U is the level at which a charge gains an electron less that at which it loses one. It is given only at sites where every carrier is on or beside the defect, and the spin on the K changes in both steps with no bond between anions made or broken, so its mean needn't be the difference of the mean levels. A carrier counts as spread if under about half of it lies in a sphere of 15 atoms' volume. So small a cell can't hold a shallow, hydrogen-like state. A state with no unpaired electron is spin-restricted. Each method has its own state of each charge, which is the lowest that it found, except that one with a spread carrier has to be 0.7 eV lower to count, and one with a carrier trapped elsewhere 0.5 eV. Charges that weren't tried can be lower, as the film itself can trap further carriers. A bond is any contact within 0.45 Å of the covalent radii's sum that no third atom bridges at over 80°. Formation energies have the Fermi level at the method's own valence edge, and exchange atoms with bcc K. They leave out what the glass itself gained, where undoing the defect shows a gain. If the K held all the change, its formal valence would be the charge. An atom's spin or share is that in its Voronoi cell.", "charges_tried": ["+1", "0"], "site": "2 of 6", "place_angstrom": [9.73, 3.91, 0.92], "the_host_cells_atoms_by_number_of_bonds_in_r2scan": {"La": {"6": 3, "7": 6, "8": 11}, "O": {"2": 3, "3": 46, "4": 21}, "Si": {"4": 20}}, "structure_before_relaxing_made_from_the_r2scan_host": {"lattice_angstrom": [[11.827, -0.189, -0.436], [-0.199, 11.083, 0.387], [-0.418, 0.364, 11.994]], "positions_angstrom": {"La1": [1.03, 6.84, 3.81], "La2": [10.43, 5.67, 6.01], "La3": [8.43, 5.66, 9.57], "La4": [3.99, 1.27, 1.88], "La5": [2.91, 9.39, 6.31], "La6": [5.82, 4.3, 0.14], "La7": [7.05, 10.59, 5.03], "La8": [8.84, 6.11, 2.24], "La9": [1.8, 6.75, 9.69], "La10": [2.69, 10.22, 9.88], "La11": [7.77, 9.98, 1.3], "La12": [11.55, 1.12, 1.29], "La13": [2.99, 3.25, 8.86], "La14": [9.23, 2.0, 6.92], "La15": [5.1, 6.84, 8.0], "La16": [2.03, 3.06, 4.61], "La17": [10.99, 10.38, 5.57], "La18": [5.8, 3.87, 4.61], "La19": [10.89, 8.59, 11.68], "La20": [8.29, 9.49, 8.28], "O21": [2.77, 7.09, 5.68], "O22": [8.95, 10.99, 6.29], "O23": [1.11, 5.15, 5.8], "O24": [4.07, 0.0, 7.26], "O25": [2.17, 2.31, 6.85], "O26": [2.13, 4.99, 2.81], "O27": [11.23, 2.18, 9.66], "O28": [1.05, 8.43, 1.99], "O29": [6.11, 4.75, 8.75], "O30": [0.45, 8.97, 9.79], "O31": [10.27, 4.05, 8.0], "O32": [6.45, 2.63, 1.75], "O33": [5.21, 0.39, 9.42], "O34": [1.73, 1.18, 9.04], "O35": [5.89, 10.26, 2.7], "O36": [4.79, 6.58, 1.01], "O37": [1.58, 9.41, 4.34], "O38": [9.56, 0.3, 8.83], "O39": [3.09, 4.09, 12.76], "O40": [-0.1, 6.92, 8.24], "O41": [9.83, 8.36, 1.66], "O42": [7.16, 8.4, 6.33], "O43": [2.78, 8.4, 11.36], "O44": [4.95, 7.71, 3.37], "O45": [5.21, 2.36, 7.78], "O46": [7.23, 3.42, 6.64], "O47": [10.95, 10.37, 3.06], "O48": [11.35, 2.41, 3.29], "O49": [6.78, 0.2, 7.2], "O50": [1.0, 4.36, 9.55], "O51": [6.89, 7.72, 9.32], "O52": [4.47, 0.16, -0.29], "O53": [9.88, 7.75, 9.54], "O54": [4.22, 6.35, 10.51], "O55": [8.41, 6.4, 4.69], "O56": [9.17, 1.73, 11.07], "O57": [7.08, 7.73, 1.85], "O58": [10.85, 7.92, 4.13], "O59": [8.65, 9.45, 3.68], "O60": [6.31, 5.38, 2.65], "O61": [6.08, 6.04, 5.99], "O62": [8.91, 3.49, 2.67], "O63": [4.16, 2.32, 3.9], "O64": [11.52, 1.29, 6.61], "O65": [6.67, 1.3, 11.32], "O66": [3.29, 8.36, 8.47], "O67": [7.57, 3.89, 11.29], "O68": [4.69, 9.82, 4.89], "O69": [1.9, 2.44, 2.27], "O70": [10.53, 5.81, 0.51], "O71": [3.0, 5.49, 7.84], "O72": [7.98, 9.22, 11.2], "O73": [10.54, 4.64, 10.42], "O74": [7.57, 2.56, 9.08], "O75": [4.69, 2.82, 10.55], "O76": [8.45, 6.34, 7.27], "O77": [5.42, 8.64, 11.3], "O78": [10.81, 5.09, 3.42], "O79": [3.41, 9.66, 2.52], "O80": [0.43, 6.75, 11.61], "O81": [10.78, 11.03, 11.55], "O82": [7.37, 1.86, 4.06], "O83": [1.22, 10.73, 7.26], "O84": [10.42, 8.93, 7.3], "O85": [7.2, 6.57, 11.58], "O86": [9.87, 3.5, 5.2], "O87": [1.48, 11.13, 2.13], "O88": [0.69, 4.02, 0.8], "O89": [3.65, 4.54, 5.53], "O90": [8.69, 1.0, 1.83], "Si91": [10.1, 8.98, 3.14], "Si92": [1.76, 9.68, 2.75], "Si93": [4.15, 7.63, 11.54], "Si94": [7.51, 6.82, 5.98], "Si95": [6.5, 3.36, 8.05], "Si96": [2.63, 5.58, 6.24], "Si97": [6.91, 8.04, 10.94], "Si98": [-0.56, 5.61, 12.13], "Si99": [1.21, 1.16, 7.49], "Si100": [10.27, 0.93, 10.11], "Si101": [11.28, 3.74, 9.22], "Si102": [10.29, 3.56, 3.65], "Si103": [7.83, 2.18, 2.52], "Si104": [4.75, 9.32, 3.36], "Si105": [7.74, 2.42, 10.74], "Si106": [2.14, 3.92, 1.61], "Si107": [5.8, 6.87, 2.28], "Si108": [11.1, 8.06, 8.48], "Si109": [5.38, 0.68, 7.8], "Si110": [5.1, 1.28, 10.8], "K111": [9.73, 3.91, 0.92]}}, "gap_in_hse06_ev": 5.89, "gap_in_r2scan_ev": 4.62, "levels": [{"charges": "+1/0", "above_valence_edge_in_hse06_ev": 4.99, "below_conduction_edge_in_hse06_ev": 0.91, "above_valence_edge_in_r2scan_ev": 4.12, "notes_on_hse06": ["Here a carrier lies mainly on the film's atoms beyond the defect's first neighbours at charge 0, in a trap that the film has anyway or that the defect made."]}], "gained_by_the_glass_itself_in_hse06_ev": 0.04, "states_in_hse06": [{"charge": "+1", "unpaired_electrons": 0, "lowest_of_the_charges_tried_at_fermi_levels": "below 4.99 eV", "formation_energy_in_r2scan_ev": -2.85, "correction_included_in_hse06_ev": 0.36, "bonds_of_the_added_K": "O at 2.58, O at 2.60, O at 2.63, O at 2.70, O at 2.82, O at 2.86, O at 2.88, O at 2.96, La at 3.25 Å", "unpaired_electrons_tried_in_either_method": [0], "starts": {"HSE06": 1, "r²SCAN": 9}, "largest_force_ev_per_angstrom": 0.039, "relaxed_positions_of_atoms_that_moved_over_0.15_angstrom": {"La1": [0.8, 6.6, 3.32], "La2": [10.54, 5.57, 6.05], "La4": [4.18, 1.24, 2.03], "La8": [8.91, 6.02, 2.46], "La10": [2.53, 10.25, 9.86], "La11": [7.71, 10.06, 1.18], "La12": [11.95, 0.5, 1.54], "La14": [9.2, 2.03, 7.13], "La17": [10.74, 10.54, 5.74], "La19": [10.78, 8.8, 11.55], "O21": [3.51, 7.14, 6.08], "O22": [8.72, 11.09, 6.49], "O23": [1.28, 5.6, 5.61], "O24": [3.89, 0.0, 7.21], "O25": [2.01, 2.43, 6.79], "O26": [2.23, 4.84, 2.76], "O27": [11.03, 2.36, 9.76], "O28": [0.96, 8.79, 1.78], "O31": [10.23, 4.18, 8.09], "O33": [4.94, 0.41, 9.44], "O37": [1.86, 8.52, 4.18], "O38": [9.73, 0.19, 8.9], "O39": [3.26, 3.99, 12.79], "O41": [9.95, 9.38, 1.5], "O44": [5.27, 7.68, 3.48], "O47": [11.35, 10.05, 3.56], "O48": [11.22, 2.13, 3.25], "O49": [6.58, 0.01, 7.32], "O52": [4.28, 0.31, -0.24], "O55": [8.53, 6.35, 4.77], "O56": [8.99, 1.49, 11.03], "O57": [7.31, 7.71, 1.86], "O58": [10.55, 7.54, 3.32], "O59": [8.83, 9.57, 3.91], "O61": [6.21, 5.95, 6.03], "O62": [8.82, 3.39, 2.85], "O64": [11.41, 1.36, 6.72], "O65": [6.5, 1.24, 11.29], "O68": [4.54, 9.87, 4.78], "O69": [1.88, 2.34, 2.1], "O70": [10.85, 5.84, 0.81], "O73": [10.55, 4.84, 10.51], "O74": [7.45, 2.44, 9.04], "O78": [10.86, 4.8, 3.49], "O79": [3.56, 9.24, 2.29], "O80": [0.43, 7.03, 11.56], "O81": [11.04, 11.24, 11.58], "O82": [7.19, 1.72, 4.06], "O83": [1.1, 10.83, 7.13], "O86": [9.92, 3.34, 5.32], "O87": [1.95, 10.99, 3.05], "O88": [0.97, 4.21, 0.59], "Si92": [2.02, 9.39, 2.82], "Si96": [2.8, 5.72, 6.22], "Si98": [-0.39, 5.82, 12.12], "Si101": [11.25, 3.9, 9.3], "Si102": [10.25, 3.31, 3.76], "Si103": [7.71, 2.1, 2.58], "Si105": [7.61, 2.28, 10.68], "Si106": [2.26, 3.82, 1.51], "Si107": [5.99, 6.88, 2.28], "Si109": [5.21, 0.63, 7.81], "Si110": [4.91, 1.34, 10.8], "K111": [10.15, 3.05, 0.65]}}, {"charge": "0", "unpaired_electrons": 1, "carriers": "some trapped elsewhere in the film", "lowest_of_the_charges_tried_at_fermi_levels": "above 4.99 eV", "formation_energy_in_r2scan_ev": 1.27, "bonds_of_the_added_K": "O at 2.60, O at 2.62, O at 2.63, O at 2.74, O at 2.77, O at 2.80, O at 2.82, O at 2.85, La at 3.27 Å", "atoms_with_most_spin": [{"atom": "La2", "spin": 0.19, "from_the_added_atom_angstrom": 6.1, "bonds": "O at 2.43, O at 2.45, O at 2.47, O at 2.52, O at 2.52, O at 2.64, O at 2.74 Å"}, {"atom": "La1", "spin": 0.17, "from_the_added_atom_angstrom": 4.9, "bonds": "O at 2.29, O at 2.37, O at 2.39, O at 2.44, O at 2.52, O at 3.09 Å"}, {"atom": "La17", "spin": 0.11, "from_the_added_atom_angstrom": 6.2, "bonds": "O at 2.25, O at 2.27, O at 2.32, O at 2.42, O at 2.43, O at 2.81 Å"}], "unpaired_electrons_tried_in_either_method": [1], "starts": {"HSE06": 2, "r²SCAN": 22}, "largest_force_ev_per_angstrom": 0.012, "relaxed_positions_of_atoms_that_moved_over_0.15_angstrom": {"La1": [0.77, 6.64, 3.53], "La2": [10.56, 5.59, 6.1], "La4": [4.24, 1.28, 2.06], "La5": [2.76, 9.31, 6.22], "La8": [8.88, 6.07, 2.42], "La10": [2.43, 10.23, 9.75], "La11": [7.65, 10.18, 1.1], "La12": [12.07, 0.5, 1.44], "La13": [2.9, 3.25, 8.72], "La17": [10.78, 10.25, 5.79], "La19": [10.76, 8.83, 11.71], "La20": [8.19, 9.54, 8.41], "O21": [3.44, 7.08, 6.01], "O22": [8.76, 10.99, 6.46], "O23": [1.3, 5.39, 5.65], "O24": [3.93, -0.05, 7.16], "O25": [2.01, 2.3, 6.71], "O27": [11.05, 2.41, 9.9], "O28": [1.0, 9.45, 1.69], "O33": [4.84, 0.47, 9.42], "O34": [1.58, 1.27, 8.96], "O36": [4.9, 6.71, 1.01], "O37": [1.97, 8.53, 4.01], "O39": [3.26, 4.2, 12.77], "O40": [-0.18, 6.84, 8.44], "O41": [9.93, 9.85, 1.43], "O44": [5.2, 7.75, 3.41], "O47": [11.34, 10.13, 3.54], "O48": [11.31, 2.34, 3.08], "O49": [6.61, 0.06, 7.36], "O52": [4.26, 0.42, -0.2], "O53": [9.8, 7.69, 9.7], "O55": [8.61, 6.48, 4.78], "O56": [8.92, 1.47, 10.98], "O57": [7.28, 7.81, 1.82], "O58": [10.56, 7.71, 2.64], "O59": [8.86, 9.5, 3.88], "O60": [6.44, 5.47, 2.63], "O62": [8.83, 3.45, 2.85], "O63": [4.18, 2.51, 3.9], "O65": [6.44, 1.32, 11.22], "O66": [3.1, 8.39, 8.46], "O69": [2.0, 2.35, 2.0], "O70": [10.7, 5.68, 0.78], "O73": [10.6, 4.91, 10.44], "O74": [7.45, 2.48, 8.97], "O75": [4.59, 2.96, 10.43], "O78": [10.79, 4.96, 3.55], "O79": [3.61, 9.54, 2.27], "O80": [0.44, 7.07, 11.77], "O81": [11.01, 11.21, 11.46], "O82": [7.23, 1.76, 4.09], "O84": [10.23, 8.79, 7.44], "O86": [9.99, 3.34, 5.28], "O87": [2.03, 11.15, 3.42], "O88": [0.94, 4.19, 0.57], "O89": [3.72, 4.45, 5.66], "O90": [8.53, 1.07, 1.79], "Si91": [10.12, 9.24, 2.93], "Si92": [2.08, 9.63, 2.85], "Si96": [2.79, 5.64, 6.26], "Si98": [-0.43, 5.81, 12.15], "Si101": [11.26, 3.89, 9.3], "Si102": [10.29, 3.41, 3.71], "Si105": [7.59, 2.32, 10.6], "Si106": [2.26, 3.88, 1.49], "Si107": [5.97, 6.96, 2.23], "Si108": [10.98, 7.99, 8.61], "Si109": [5.19, 0.64, 7.8], "Si110": [4.85, 1.42, 10.76], "K111": [10.14, 3.0, 0.61]}}]}